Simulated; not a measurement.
{"formula": "Ca2Ni3RuAs4", "space_group": "P-4m2", "property": "Bader charges", "method": {"name": "r²SCAN, with Bader's analysis of the density", "program": "our DFT code", "known_error": "In our tests on over 100 crystals, our DFT code's and VASP's mean charges of an element differed by 0.01 e in the median, and by about 0.3 e at most, in perchlorates, where our DFT code's match a calculation with all the electrons."}, "notes": ["Sites are numbered by element in the order of the structure's list, and are given only where an element's atoms differ by 0.05 e or more.", "A Bader charge is not an oxidation state: in a salt it's usually smaller, and in an alloy it also counts how the atoms share the space.", "Our own script averages the atoms' charges, and gives any maximum of the density on a bond between two like atoms of a non-metal or metalloid to those atoms.", "Electrons between the atoms, as in an electride, count as an atom's unless the density has a maximum there."], "caution": "The crystal's structure or ground state is in some doubt; see the notes after the results.", "values": {"mean_charges_e": {"Ca": 1.41, "Ni": -0.13, "Ru": -0.29, "As": -0.54}, "charges_of_unlike_sites_e": {"Ni1": 0.01, "Ni2": -0.19, "As1": -0.45, "As2": -0.44, "As3": -0.63}, "mean_basin_volumes_Å3": {"Ca": 12.9, "Ni": 13.7, "Ru": 18.9, "As": 19.7}}, "structure": {"cell": {"a": 4.127, "c": 9.684}, "sites": [["Ca", "2g", 0, 0.5, 0.2582], ["Ni", "1a", 0, 0, 0], ["Ni", "2g", 0, 0.5, 0.6204], ["Ru", "1b", 0.5, 0.5, 0], ["As", "1c", 0.5, 0.5, 0.5], ["As", "1d", 0, 0, 0.5], ["As", "2g", 0, 0.5, 0.8627]], "relaxed_in": "r²SCAN", "starting_structure": "a calculated one from the Alexandria database"}, "ground_state": {"method": "r²SCAN", "program": "our DFT code", "energy_above_hull_meV_per_atom": 35, "magnetic_order": "ferromagnetic", "kind_of_order_is_decided_in_this_method": false}, "notes_on_the_results": {"notes": ["The remaining notes are on the crystal's structure and ground state.", "The magnetic order is undecided, since the lowest states are too close to rank with confidence. DFT often gives a metal weak moments that the real one lacks, so this one's may not be real."]}, "run_times": {"this_property": ["Our DFT code, r²SCAN single point with Bader charges (10 atoms, 576 k-points, spin-polarised): 44 s on 16 vCPUs (AMD EPYC)."]}}